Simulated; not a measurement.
{"formula": "CdZnTeSe", "space_group": "Cc", "property": "surface energy and band edges", "of": {"face": "(0 1 0)", "termination": "ZnSe, with CdTe at 0.21 Å beneath it as cut"}, "method": {"name": "r²SCAN+rVV10 on a slab, with HSE06 for the band edges that are marked so", "program": "dft", "known_error": "In our tests on ten faces, ionisation energies were on average 0.4 eV off in HSE06 and 0.8 in r²SCAN, and up to 1.1 and 1.7 too low (MgO), and seven faces' affinities 0.3 and 0.4 eV off on average, and up to 0.9 and 1.2; the surface energy is untested."}, "notes": ["The cut breaks 3.8 Cd–Te (2.81 Å) and 3.8 Zn–Se (2.46 Å) bonds per nm², for the two new faces together.", "The slab is bare and stoichiometric. A learned potential (PET-OMat) chose its cut and starting positions, from which r²SCAN+rVV10 relaxed it, with its middle held. A reconstruction may have been missed.", "The remaining notes are on the crystal's structure and ground state.", "The gap in r²SCAN+rVV10 is typically 20 to 30% too narrow, by our tests.", "With spin–orbit coupling a gap in r²SCAN+rVV10 is usually too narrow, so it needn't be nearer the real one than the gap without."], "structure": {"cell": {"a": 8.637, "b": 8.634, "c": 7.363, "beta": 125.16}, "sites": [["Cd", "4a", 0, 0.1352, 0], ["Zn", "4a", 0.023, 0.3875, 0.4997], ["Te", "4a", 0.1517, 0.1377, 0.7501], ["Se", "4a", 0.1255, 0.3885, 0.2497]], "relaxed_in": "r²SCAN+rVV10", "starting_structure": "a calculated one from the Open Quantum Materials Database", "slab": {"atoms": 40, "thickness_A": 21.6, "surface_cell": {"a": 7.36, "b": 7.45, "gamma": 108.7}}}, "values": {"surface_energy_J_per_m2": 0.45, "ionisation_energy_eV": 5.64, "electron_affinity_eV": 4.34, "ionisation_energy_hse06_eV": 5.9, "electron_affinity_hse06_eV": 4.13, "gap_at_face_eV": 1.3, "tensile_surface_stress_averaged_over_directions_N_per_m": 0.3, "outer_atoms_move_out_from_slab_middle_A": {"Zn": -0.59, "Se": 0.13}}, "ground_state": {"method": "r²SCAN+rVV10", "program": "dft", "energy_above_hull_meV_per_atom": 35, "magnetic_order": "none"}, "notes_on_the_results": {"notes": ["The values leave out spin–orbit coupling, which takes the crystal's gap from 1.30 to 1.14 eV, and can move both band edges.", "Another cut of this face gives 0.44 J/m²."]}, "run_times": {"this_property": ["The learned potential PET-OMat, first guess at the structure, which DFT may not use (8 atoms): 8 s on 4 vCPUs (AMD EPYC).", "The learned potential PET-OMat, screening and relaxations of candidate slabs, 3 runs (at most 128 atoms): from 46 s (1 face) to 3.7 min (14 faces) on 16 vCPUs, summing to 5.3 min.", "r²SCAN+rVV10 relaxation in a fixed cell, 8 runs (9 k-points, cell with vacuum): from 30 s (24 atoms, 4 steps) to 73 s (32 atoms, 5 steps) on 16 vCPUs, summing to 7.0 min.", "r²SCAN+rVV10 single point, 9 runs: from 10 s (8 atoms, 54 k-points) to 56 s (24 atoms, 9 k-points, cell with vacuum) on 4 vCPUs (Intel Xeon), summing to 4.6 min.", "r²SCAN+rVV10 single point, 8 runs (cell with vacuum): from 11 s (24 atoms, 9 k-points) to 64 s (40 atoms, 9 k-points) on 16 vCPUs, summing to 5.9 min.", "r²SCAN+rVV10 single point with band energies, 4 runs (bands at 20 k-points, cell with vacuum): from 98 s to 2.2 min (both of those: 40 atoms, 9 k-points) on 16 vCPUs (Intel Xeon), summing to 7.8 min.", "r²SCAN+rVV10 single point with band energies, 2 runs (8 atoms, bands at 1 k-point): 10 s (32 k-points) and 16 s (75 k-points) on 4 vCPUs (Intel Xeon).", "HSE06 single point (8 atoms, 75 k-points): 13 s on 16 vCPUs (AMD EPYC).", "HSE06 single point, 4 runs (24 atoms, 4 k-points, cell with vacuum): 27 s to 1.7 min each on 16 vCPUs, summing to 4.1 min.", "Together these used 8.4 vCPU-hours.", "These runs were for 4 cuts of its faces together."]}}